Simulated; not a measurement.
{"formula": "Co2(OH)3Cl", "space_group": "C2/m", "property": "effective masses", "method": {"name": "r²SCAN+U without spin–orbit coupling or phonons, as the bare bands' conductivity masses, averaged over each edge's carriers at 300 K", "program": "The DFT code and BoltzTraP2 26.3.1"}, "notes": ["A carrier's mass is the harmonic mean over directions.", "The distance to the next band is the least at one k-point, among the states within 0.1 eV of the edge.", "A density-of-states mass is that of one band with both spins which would hold as many carriers.", "The moments are held in their order, which a real crystal may have lost at 300 K. Another order, even of nearly the same energy, can halve or double a heavy mass.", "Values are capped at 50 mₑ. A heavier mass is only rough, and the interpolation's noise can make it far too light.", "These masses can depend strongly on the U, and with the same U two codes differed by a quarter in one of our tests. Real carriers in such a crystal may hop as small polarons, which are left out.", "Coordinates of k are in the reciprocal axes of the conventional cell.", "The remaining notes are on the crystal's structure and ground state.", "In our tests on oxides, the gap in r²SCAN with a U missed measured ones by 0.5 eV on average, and was about as often too wide as too narrow.", "r²SCAN+U can choose the wrong magnetic order, or give one to a crystal that really has none.", "With a U, an order of the d orbitals can distort a crystal far more than it really does."], "caution": "Some of these results are doubtful; see the notes after them.", "structure": {"cell": {"a": 10.385, "b": 6.887, "c": 6.219, "beta": 118.01}, "sites": [["Co", "2a", 0, 0, 0], ["Co", "2c", 0, 0, 0.5], ["Co", "4e", 0.25, 0.25, 0], ["O", "4i", 0.2322, 0, 0.1624], ["O", "8j", 0.0329, 0.1964, 0.7708], ["H", "4i", 0.2732, 0, 0.3376], ["H", "8j", 0.0341, 0.3042, 0.2716], ["Cl", "4i", 0.2827, 0, 0.7149]], "relaxed_in": "r²SCAN+U (U = 2.3 eV on Co)", "starting_structure": "a calculated one from the Materials Cloud three-dimensional crystals database, as copied in the data set Massive Atomic Diversity"}, "values": {"electron_mass_mₑ": "over 50", "electron_masses_by_direction_mₑ": {"along b": 37, "at 8° from a": "over 50", "at 8° from the normal to the ab plane": "over 50"}, "electron_density_of_states_mass_mₑ": 27, "effective_density_of_conduction_states_at_300_K_per_cm3": 3.6e+21, "conduction_bottom_at": "zone-boundary point k = (0, 0, 0.5)", "distance_to_the_next_conduction_band_of_its_spin_eV": 0.01, "distance_to_the_conduction_bottom_of_the_other_spin_eV": 0.01, "hole_mass_mₑ": 2.3, "hole_masses_by_direction_mₑ": {"along b": 1.4, "at 4° from a": 3.0, "at 4° from the normal to the ab plane": 3.8}, "hole_density_of_states_mass_mₑ": 1.5, "effective_density_of_valence_states_at_300_K_per_cm3": 4.4e+19, "valence_top_at": "Γ", "distance_to_the_next_valence_band_of_its_spin_eV": 0.3, "distance_to_the_valence_top_of_the_other_spin_eV": 0.4}, "ground_state": {"method": "r²SCAN+U", "program": "dft", "energy_above_hull_meV_per_atom": 0, "magnetic_order": "ferrimagnetic", "kind_of_order_is_decided_in_this_method": false}, "notes_on_the_results": {"notes": ["Electrons, whose edge lies at the zone-boundary point k = (0, 0, 0.5): 36.9 mₑ along b, 59 at 8° from a and 140 at 8° from the normal to the ab plane, with a harmonic mean of 59. Their density-of-states mass, that of one band with both spins which would hold as many carriers as all their valleys do, is 27.5 mₑ. At the edge's own wavevector, the next band of its spin lies 0.04 eV higher. Among the states within 0.1 eV of the edge, that vertical distance falls to about 0.01 eV. The other spin's edge lies about 0.01 eV higher.", "HSE06 puts the conduction bottom at Γ, so the electrons' masses may differ from these.", "The remaining notes are on the crystal's structure and ground state.", "The crystal's structure is within 0.1 Å of space group R-3m.", "The crystal's relaxation began in space group R-3m with 18 atoms in the primitive cell, and didn't keep that symmetry.", "The magnetic order is undecided, since the lowest states are too close to rank with confidence."], "on_the_method": {"known_error": "We have no test on magnets or on bands as narrow as its electrons', whose masses depend strongly on the functional and the U, and whose real carriers often hop as small polarons."}}, "run_times": {"this_property": ["r²SCAN+U single point with band energies, 6 runs (18 atoms, 192 k-points, spin-polarised): from 12 s (bands at 1 k-point) to 41 s (bands at 281 k-points) on 16 vCPUs (AMD EPYC), summing to 2.7 min.", "BoltzTraP2, band interpolation and Boltzmann transport (18 atoms, 9 bands, 397 irreducible k-points): 7 s on 4 vCPUs (Intel Xeon).", "Together these used 43 vCPU-minutes."]}}